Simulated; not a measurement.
{"formula": "CoS2O6F2", "space_group": "P-3", "property": "phonon spectrum", "method": {"name": "harmonic phonons by finite displacements in r²SCAN+U+rVV10", "program": "The DFT code for the forces and phonopy 4.13 for the interpolation, with our own scripts for the force constants and sums", "known_error": "In our tests of r²SCAN on magnetic insulators, mostly with a U, the highest optical frequency at Γ, without any longitudinal shift, was typically 1% from the measured one and at worst 35% (17 crystals), and the entropy, which lacks the spins' part, up to 22% too low (4)."}, "notes": ["The force constants are from frozen waves at 4 distinct wavevectors, on a superlattice that is at least 9 Å across.", "The LO–TO splitting is from Born charges and ε∞ found by perturbation theory with PBEsol+U, on the crystal as relaxed in PBEsol+U, with a U of 3.32 eV on Co, so the longitudinal modes and the highest frequency are less sure than the rest.", "The optical frequencies at Γ are without the shift of the longitudinal modes.", "The sums over the modes are given whether or not the crystal survives to each temperature, and leave out anharmonicity, thermal expansion and the spins' part.", "An instability between the calculated wavevectors could be missed, as could a weak one to a uniform strain.", "The Debye temperature is that of a Debye spectrum with the same mean frequency, and can lie far from the usual one, which rests on the sound waves.", "The dispersion's lines are in the reciprocal axes of the conventional cell, and run from Γ up to the wave that doubles the primitive cell. A point with * is interpolated, which is least sure for the lowest branches, and can make a real mode imaginary. At ζ = 0 the longitudinal modes have their shift for that direction. On a superlattice under 10 Å across, a low mode with * can be off by half or more, as one was in our test of HfVGe. Here the interpolation may well make the lowest modes too soft.", "The remaining notes are on the crystal's structure and ground state.", "In our tests on oxides, the gap in r²SCAN with a U missed measured ones by 0.5 eV on average, and was about as often too wide as too narrow.", "r²SCAN+U+rVV10 can choose the wrong magnetic order, or give one to a crystal that really has none."], "caution": "Some of these results are doubtful; see the notes after them.", "structure": {"cell": {"a": 4.958, "c": 6.661}, "sites": [["Co", "1a", 0, 0, 0], ["S", "2d", "1/3", "2/3", 0.2318], ["O", "6g", 0.0652, 0.3692, 0.1812], ["F", "2d", "1/3", "2/3", 0.4655]], "relaxed_in": "r²SCAN+U+rVV10 (U = 2.3 eV on Co)", "starting_structure": "a guess, made by putting other elements into another crystal's structure, and relaxing or resizing it with learned potentials"}, "values": {"has_imaginary_modes": false, "highest_frequency_cm-1": 1345, "optical_frequencies_at_gamma_cm-1": [111, 111, 115, 115, 158, 158, 161, 168, 234, 234, 272, 296, 418, 418, 425, 425, 547, 557, 599, 599, 606, 606, 799, 842, 1081, 1110, 1226, 1226, 1237, 1237], "highest_longitudinal_frequency_at_gamma_cm-1": 1345, "frequencies_at_zone_boundary_cm-1": {"A": [40, 40, 54, 102, 102, 128, 128, 143, 143, 156, 177, 238, 238, 267, 313, 420, 420, 423, 423, 560, 560, 599, 599, 606, 606, 842, 860, 1110, 1121, 1226, 1226, 1237, 1237], "L": [63, 82, 101, 116, 124, 127, 127, 159, 160, 170, 182, 216, 229, 232, 308, 414, 423, 426, 431, 550, 553, 601, 605, 610, 612, 815, 819, 1085, 1087, 1229, 1255, 1266, 1322], "M": [65, 92, 97, 106, 122, 125, 134, 160, 162, 168, 184, 215, 227, 233, 313, 410, 419, 427, 433, 549, 554, 600, 608, 610, 613, 807, 822, 1081, 1091, 1227, 1255, 1264, 1332]}, "dispersion_cm-1": {"(ζ, 0, 0)": {"ζ = 0": [0, 0, 0, 111, 111, 115, 118, 158, 158, 161, 168, 234, 272, 272, 296, 418, 424, 425, 425, 547, 557, 599, 599, 606, 619, 799, 842, 1081, 1110, 1226, 1226, 1237, 1345], "ζ = 1/4*": [34, 45, 76, 111, 115, 131, 133, 143, 157, 166, 177, 226, 239, 271, 301, 414, 419, 428, 430, 547, 556, 598, 604, 608, 618, 801, 834, 1079, 1101, 1225, 1245, 1249, 1339], "ζ = 1/2": [65, 92, 97, 106, 122, 125, 134, 160, 162, 168, 184, 215, 227, 233, 313, 410, 419, 427, 433, 549, 554, 600, 608, 610, 613, 807, 822, 1081, 1091, 1227, 1255, 1264, 1332]}, "(ζ, ζ, 0)": {"ζ = 0": [0, 0, 0, 111, 111, 115, 118, 158, 158, 161, 168, 234, 272, 272, 296, 418, 424, 425, 425, 547, 557, 599, 599, 606, 619, 799, 842, 1081, 1110, 1226, 1226, 1237, 1345], "ζ = 1/3*": [57, 102, 102, 115, 115, 133, 148, 151, 151, 178, 178, 196, 212, 282, 282, 413, 421, 421, 434, 552, 552, 601, 609, 611, 611, 814, 814, 1086, 1086, 1249, 1256, 1256, 1324], "ζ = 1/2": [65, 92, 97, 106, 122, 125, 134, 160, 162, 168, 184, 215, 227, 233, 313, 410, 419, 427, 433, 549, 554, 600, 608, 610, 613, 807, 822, 1081, 1091, 1227, 1255, 1264, 1332]}, "(0, 0, ζ)": {"ζ = 0": [0, 0, 0, 111, 111, 115, 115, 158, 158, 161, 176, 234, 234, 272, 308, 418, 418, 425, 425, 557, 560, 599, 599, 606, 606, 842, 858, 1110, 1117, 1226, 1226, 1237, 1237], "ζ = 1/4*": [28, 28, 37, 106, 106, 122, 122, 152, 152, 159, 177, 236, 236, 269, 311, 419, 419, 424, 424, 558, 560, 599, 599, 606, 606, 842, 859, 1110, 1119, 1226, 1226, 1237, 1237], "ζ = 1/2": [40, 40, 54, 102, 102, 128, 128, 143, 143, 156, 177, 238, 238, 267, 313, 420, 420, 423, 423, 560, 560, 599, 599, 606, 606, 842, 860, 1110, 1121, 1226, 1226, 1237, 1237]}}, "density_of_states": {"bin_width_cm-1": 100, "percent_of_modes": [8, 26, 10, 1, 12, 8, 11, 0, 6, 0, 5, 1, 9, 3]}, "mean_frequency_cm-1": 499, "mean_frequency_by_element_cm-1": {"Co": 202, "S": 692, "O": 530, "F": 362}, "debye_temperature_of_the_mean_frequency_K": 957, "widest_gap_cm-1": 219, "branch_groups": [{"branches": 15, "range_cm-1": [0, 313], "kinetic_energy_percent": {"O": 46, "F": 21, "Co": 19, "S": 13}}, {"branches": 4, "range_cm-1": [410, 435], "kinetic_energy_percent": {"O": 73, "F": 23}}, {"branches": 2, "range_cm-1": [545, 560], "kinetic_energy_percent": {"O": 60, "F": 26, "S": 15}}, {"branches": 4, "range_cm-1": [597, 619], "kinetic_energy_percent": {"O": 69, "S": 21}}, {"branches": 2, "range_cm-1": [799, 860], "kinetic_energy_percent": {"F": 51, "S": 39, "O": 10}}, {"branches": 2, "range_cm-1": [1079, 1121], "kinetic_energy_percent": {"O": 87, "S": 13}}, {"branches": 4, "range_cm-1": [1225, 1345], "kinetic_energy_percent": {"O": 55, "S": 45}}], "zero_point_energy_meV_per_atom": 92.8, "vibrational_free_energy_meV_per_atom": {"50 K": 92, "100 K": 91, "200 K": 81, "298 K": 65, "600 K": -16, "1000 K": -174}, "vibrational_entropy_J_per_K_mol_atoms": {"50 K": 1.8, "100 K": 5.7, "200 K": 12.9, "298 K": 18.7, "600 K": 31.9, "1000 K": 43.4}, "isochoric_heat_capacity_J_per_K_mol_atoms": {"50 K": 3.6, "100 K": 7.8, "200 K": 13.0, "298 K": 16.2, "600 K": 21.3, "1000 K": 23.4}, "isochoric_specific_heat_at_298_K_J_per_g_K": 0.695, "mean_on_site_force_constant_N_per_m": {"Co": 180, "S": 1303, "O": 411, "F": 227}, "rms_displacement_along_one_axis_at_298_K_Å": null, "rms_displacement_along_one_axis_at_0_K_Å": null, "rms_displacement_by_axis_at_298_K_Å": null}, "ground_state": {"method": "r²SCAN+U+rVV10", "program": "dft", "energy_above_hull_meV_per_atom": 0, "magnetic_order": "ferromagnetic", "kind_of_order_is_decided_in_this_method": false}, "notes_on_the_results": {"notes": ["No mode is imaginary at the wavevectors that were calculated. Between them the interpolation dips to 4i cm⁻¹ in a few modes, which is probably its own error.", "The zone's boundary is listed only where a wave doubles the cell. The softest mode there has 44% of its kinetic energy on O, 25% on S and 24% on Co, and moves the atoms mostly perpendicular to c.", "The displacements are unsettled and may be far off, and the sums at 50 to 200 K are less sure than the rest, since they rest on the longest waves, which the interpolation makes too soft.", "The forces are those of its calculated ferromagnetic order at 0 K.", "The remaining notes are on the crystal's structure and ground state.", "The magnetic order is undecided, since the lowest states are too close to rank with confidence."]}, "run_times": {"this_property": ["r²SCAN+U+rVV10 single point (11 atoms, 96 k-points, spin-polarised): 13 s on 4 vCPUs (AMD EPYC).", "r²SCAN+U+rVV10 single point, 54 runs (spin-polarised): from 12 s (11 atoms, 96 k-points) to 53 s (22 atoms, 48 k-points) on 16 vCPUs, summing to 22 min.", "PBEsol+U single point, 4 runs (11 atoms, spin-polarised): from 6 s (36 k-points, light settings) to 7 s (81 k-points) on 4 vCPUs (AMD EPYC), summing to 26 s.", "PBEsol+U search for the lowest filling of the orbitals, 2 runs (11 atoms, 18 k-points, spin-polarised, light settings): 4 to 9 s each on 4 vCPUs (AMD EPYC).", "PBEsol+U relaxation, 2 runs (11 atoms, spin-polarised): 10 s (75 k-points, 2 steps) and 33 s (81 k-points, 15 steps) on 4 vCPUs (AMD EPYC).", "PBEsol+U relaxation (11 atoms, 288 k-points, spin-polarised, 2 steps): 12 s on 16 vCPUs (AMD EPYC).", "PBEsol+U single point with band energies (11 atoms, 288 k-points, bands at 72 k-points, spin-polarised): 10 s on 16 vCPUs (AMD EPYC).", "PBEsol+U single point with band energies (11 atoms, 288 k-points, bands at 14 k-points, spin-polarised): 17 s on 4 vCPUs (AMD EPYC).", "PBEsol+U DFPT permittivity and Born charges with their ground state (11 atoms, 75 k-points, further k-points of its own for the field's response, spin-polarised): 44 s on 16 vCPUs (AMD EPYC).", "phonopy, phonon spectrum and thermal properties from given force constants (11 atoms): 5 s on 4 vCPUs (AMD EPYC).", "phonopy, phonon density of states from given force constants (11 atoms): 3 s on 4 vCPUs (AMD EPYC).", "phonopy, phonon dispersion from given force constants (11 atoms): 1 s on 4 vCPUs (AMD EPYC).", "Together these used 6.3 vCPU-hours."]}}